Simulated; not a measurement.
{"material": "amorphous AlHoO₃ on monolayer MoSe₂", "family": "amorphous insulators on monolayer channels", "design": {"channel": "MoSe2", "host": "Al", "guest": "Ho", "share": 0.5, "nitrogen": 0}, "what": "one cell of amorphous AlHoO₃", "formula": "Al22Ho22O66", "method": "Quenched from the melt with the learned potential PET-MAD, which also gave the vibrations, and relaxed with its cell in r²SCAN (our DFT code). The gap with vibrations is from one snapshot, so its difference from the gap at rest is noisy. A gap is at Γ. It passes over one filled level for every 20 anions, and up to as many empty ones that are spread over fewer than ten atoms. The optical permittivity is from r²SCAN in VASP.", "check_against_measurements": {"summary": "This method failed its check, against 20 barriers for holes by photoemission on MoS₂ and WS₂ of one or more layers. A change of insulator was 1.31 eV off (root mean square), where 0.5 was allowed and predicting no change gives 1.28. The values were 1.0 eV off, and the worst, one each of TiO₂ and ZnO, 2.5 eV. Three changes of channel on silica were 0.95 eV off, against 0.57. Six conduction edges by internal photoemission were from 0.4 eV too low to 1.4 eV too high. These figures are from before hydrogen was tethered to the anions in the melt. The channel's gap, which the barrier for electrons subtracts, is unchecked, as are the density, the permittivity and the bonds.", "properties": {}}, "known_limit": "Where our DFT code holds a lanthanide's 4f shell in the core, it uses pslibrary's PAW files with an added f projector. That projector was set by agreement with VASP, so a repeat in VASP isn't wholly independent.", "caveats": ["The learned potential treated Ho as Y. DFT has Ho with its 4f shell in the core, so the edges leave out any 4f levels.", "By our own rule, a cell is partly crystallised if its cations' strongest Bragg peak is over half a perfect crystal's. Glassy ones have 0.15 to 0.4 of it, and some lie between.", "The hybrid's gaps of these glasses can miss those of real films by about 2 eV either way. Silica's is 9.9 eV against a measured 8.9 (Afanas'ev and Stesmans, 2000)."], "quench_ps": 14.4, "partly_crystallised": false, "density_g_cm3": 6.036, "optical_permittivity_zz": 3.234, "gap_ev": {"r2scan": 4.336, "hse06": 5.38, "dielectric_dependent_pbe0": 6.683, "dielectric_dependent_pbe0_with_vibrations": 6.34}, "cations": {"Al": {"anions_around": 4.455, "median_bond_angstrom": 1.792}, "Ho": {"anions_around": 6.409, "median_bond_angstrom": 2.295}}, "largest_force_left_ev_angstrom": 0.029, "structure_from_learned_potential": {"lattice_angstrom": [[11.407, 0.0, 0.0], [0.0, 11.407, 0.0], [0.0, 0.0, 11.407]], "sites_fractional": [["Al", 0.9227, 0.2525, 0.9518], ["O", 0.8182, 0.4782, 0.5668], ["O", 0.0623, 0.8173, 0.5422], ["Al", 0.7784, 0.34, 0.788], ["O", 0.9818, 0.6822, 0.1009], ["O", 0.0602, 0.7893, 0.8008], ["O", 0.4952, 0.5312, 0.4995], ["Ho", 0.0665, 0.0802, 0.2888], ["O", 0.3683, 0.9662, 0.4709], ["O", 0.1558, 0.7963, 0.0137], ["O", 0.4571, 0.5048, 0.8384], ["O", 0.7629, 0.2526, 0.6548], ["O", 0.2749, 0.4748, 0.7032], ["O", 0.6426, 0.0248, 0.4978], ["Ho", 0.6789, 0.0694, 0.6791], ["Al", 0.7753, 0.6138, 0.6306], ["Ho", 0.4346, 0.3381, 0.7332], ["O", 0.6079, 0.3547, 0.0824], ["Al", 0.5528, 0.6603, 0.5741], ["Ho", 0.1755, 0.9969, 0.543], ["O", 0.0095, 0.9735, 0.1314], ["Al", 0.7555, 0.3395, 0.5213], ["Al", 0.0316, 0.7145, 0.9473], ["O", 0.8715, 0.7349, 0.6562], ["Ho", 0.7941, 0.4195, 0.1739], ["O", 0.3811, 0.7644, 0.1765], ["O", 0.0655, 0.6443, 0.3642], ["O", 0.9038, 0.1894, 0.1033], ["O", 0.3433, 0.3378, 0.1003], ["Ho", 0.997, 0.4565, 0.4553], ["Ho", 0.6272, 0.8816, 0.3633], ["O", 0.5171, 0.7927, 0.5028], ["O", 0.7874, 0.9362, 0.0372], ["O", 0.6875, 0.4686, 0.3374], ["Al", 0.1407, 0.9395, 0.063], ["Al", 0.3726, 0.8218, 0.5482], ["O", 0.5452, 0.1389, 0.9529], ["Ho", 0.4782, 0.1344, 0.4875], ["O", 0.9399, 0.3009, 0.7925], ["O", 0.7705, 0.2413, 0.9169], ["O", 0.9875, 0.0446, 0.4629], ["Ho", 0.6228, 0.573, 0.8934], ["Al", 0.4741, 0.4162, 0.1341], ["O", 0.6715, 0.9425, 0.8191], ["O", 0.4015, 0.675, 0.6492], ["Al", 0.3554, 0.5923, 0.772], ["Al", 0.522, 0.7057, 0.1461], ["Ho", 0.7993, 0.7474, 0.1219], ["Ho", 0.3608, 0.9441, 0.2718], ["O", 0.9789, 0.4364, 0.2533], ["Al", 0.0274, 0.7213, 0.6635], ["O", 0.1575, 0.2236, 0.1918], ["O", 0.7062, 0.6699, 0.494], ["Ho", 0.3005, 0.5494, 0.516], ["Al", 0.7243, 0.6191, 0.3502], ["Al", 0.0804, 0.1124, 0.8487], ["O", 0.159, 0.9098, 0.346], ["Al", 0.4463, 0.0993, 0.8361], ["O", 0.1895, 0.1656, 0.4333], ["O", 0.0992, 0.2434, 0.9415], ["O", 0.6287, 0.6998, 0.2575], ["O", 0.1569, 0.5441, 0.1583], ["O", 0.857, 0.9997, 0.6612], ["O", 0.0664, 0.5776, 0.622], ["O", 0.1049, 0.0983, 0.6988], ["O", 0.3432, 0.2148, 0.8497], ["O", 0.4697, 0.5648, 0.0927], ["O", 0.6069, 0.3066, 0.4851], ["O", 0.4977, 0.1356, 0.6952], ["O", 0.851, 0.6117, 0.2663], ["O", 0.6151, 0.3523, 0.822], ["O", 0.4569, 0.4088, 0.2891], ["Ho", 0.2572, 0.8601, 0.8372], ["O", 0.413, 0.9619, 0.8931], ["Ho", 0.8817, 0.8906, 0.501], ["Ho", 0.0834, 0.4382, 0.7575], ["Ho", 0.306, 0.2854, 0.2956], ["O", 0.9399, 0.0683, 0.9031], ["O", 0.0398, 0.5631, 0.9009], ["Ho", 0.2748, 0.1722, 0.026], ["Ho", 0.8483, 0.8873, 0.8254], ["O", 0.8703, 0.718, 0.9218], ["O", 0.0794, 0.3285, 0.5963], ["O", 0.2791, 0.7295, 0.4565], ["O", 0.6033, 0.7476, 0.0185], ["O", 0.2484, 0.0137, 0.1406], ["O", 0.8027, 0.4973, 0.8149], ["O", 0.2792, 0.8816, 0.6567], ["Al", 0.8957, 0.0434, 0.0546], ["Al", 0.2067, 0.2899, 0.5219], ["O", 0.294, 0.6773, 0.8787], ["O", 0.7597, 0.5578, 0.0448], ["Ho", 0.0899, 0.377, 0.1073], ["O", 0.2002, 0.4119, 0.4217], ["Al", 0.6254, 0.2685, 0.9556], ["O", 0.8835, 0.2916, 0.4511], ["Al", 0.883, 0.5446, 0.9425], ["Al", 0.5551, 0.4263, 0.4034], ["Ho", 0.9474, 0.1784, 0.6049], ["Al", 0.1379, 0.7698, 0.4101], ["O", 0.3571, 0.2899, 0.5537], ["O", 0.5456, 0.9316, 0.1987], ["O", 0.4158, 0.1369, 0.3087], ["O", 0.6388, 0.6319, 0.7033], ["Al", 0.0138, 0.5962, 0.2265], ["O", 0.17, 0.0159, 0.9281], ["O", 0.9206, 0.4021, 0.0145], ["Ho", 0.5887, 0.9437, 0.0008], ["Ho", 0.2831, 0.6458, 0.0694], ["O", 0.8083, 0.8578, 0.3306]]}, "structure_after_r2scan": {"lattice_angstrom": [[11.812, -0.297, 0.189], [-0.297, 11.073, -0.165], [0.189, -0.165, 11.115]], "sites_fractional": [["Al", 0.909, 0.2564, 0.9402], ["O", 0.8144, 0.4771, 0.558], ["O", 0.0696, 0.8115, 0.5484], ["Al", 0.7738, 0.3438, 0.7827], ["O", 0.9763, 0.6927, 0.1033], ["O", 0.0673, 0.7987, 0.8054], ["O", 0.5133, 0.5246, 0.5237], ["Ho", 0.0846, 0.0679, 0.2943], ["O", 0.3735, 0.9591, 0.4637], ["O", 0.1617, 0.7936, 0.02], ["O", 0.4519, 0.504, 0.8361], ["O", 0.7594, 0.2445, 0.6529], ["O", 0.2762, 0.469, 0.6916], ["O", 0.6323, 0.0373, 0.4869], ["Ho", 0.6734, 0.0616, 0.6697], ["Al", 0.7764, 0.6057, 0.649], ["Ho", 0.4431, 0.337, 0.7268], ["O", 0.607, 0.3617, 0.0913], ["Al", 0.5635, 0.6701, 0.5866], ["Ho", 0.1783, 0.9908, 0.5472], ["O", 0.0098, 0.978, 0.1266], ["Al", 0.7584, 0.3292, 0.5162], ["Al", 0.0329, 0.7217, 0.9507], ["O", 0.8778, 0.733, 0.664], ["Ho", 0.7859, 0.4301, 0.1688], ["O", 0.3725, 0.76, 0.1807], ["O", 0.0535, 0.6415, 0.3678], ["O", 0.9083, 0.2025, 0.0961], ["O", 0.3569, 0.3374, 0.1076], ["Ho", 0.0007, 0.4525, 0.4618], ["Ho", 0.6302, 0.8845, 0.3634], ["O", 0.5217, 0.7952, 0.5061], ["O", 0.7848, 0.9461, 0.0392], ["O", 0.684, 0.4693, 0.3356], ["Al", 0.1411, 0.9414, 0.0633], ["Al", 0.3769, 0.8181, 0.5491], ["O", 0.5453, 0.1379, 0.9543], ["Ho", 0.4765, 0.1333, 0.4837], ["O", 0.9313, 0.3064, 0.785], ["O", 0.7616, 0.2444, 0.9147], ["O", 0.9979, 0.0307, 0.4638], ["Ho", 0.6132, 0.5758, 0.9026], ["Al", 0.4793, 0.4256, 0.1465], ["O", 0.6733, 0.9368, 0.8152], ["O", 0.4068, 0.6808, 0.653], ["Al", 0.355, 0.5873, 0.7696], ["Al", 0.5201, 0.7262, 0.1526], ["Ho", 0.7992, 0.7541, 0.122], ["Ho", 0.3596, 0.9443, 0.2661], ["O", 0.9588, 0.438, 0.2594], ["Al", 0.0273, 0.7165, 0.6729], ["O", 0.1548, 0.2301, 0.1946], ["O", 0.7126, 0.681, 0.5037], ["Ho", 0.3295, 0.5367, 0.5044], ["Al", 0.7217, 0.6258, 0.3536], ["Al", 0.0831, 0.1131, 0.8472], ["O", 0.1693, 0.8982, 0.3461], ["Al", 0.4478, 0.0961, 0.8393], ["O", 0.2006, 0.1574, 0.4324], ["O", 0.1054, 0.257, 0.9297], ["O", 0.6265, 0.6977, 0.2601], ["O", 0.1381, 0.5414, 0.1485], ["O", 0.8452, 0.9906, 0.6459], ["O", 0.0563, 0.5683, 0.6277], ["O", 0.1011, 0.0993, 0.6934], ["O", 0.3518, 0.2138, 0.8498], ["O", 0.4708, 0.5714, 0.0939], ["O", 0.6107, 0.2996, 0.486], ["O", 0.5014, 0.132, 0.6939], ["O", 0.8426, 0.618, 0.2616], ["O", 0.6154, 0.3597, 0.8241], ["O", 0.4527, 0.4219, 0.3084], ["Ho", 0.2606, 0.8538, 0.8401], ["O", 0.4151, 0.9534, 0.8961], ["Ho", 0.8913, 0.8673, 0.4964], ["Ho", 0.0888, 0.4348, 0.7609], ["Ho", 0.3094, 0.281, 0.2955], ["O", 0.9404, 0.0742, 0.8975], ["O", 0.0284, 0.5713, 0.8881], ["Ho", 0.265, 0.1862, 0.0229], ["Ho", 0.8439, 0.8902, 0.8206], ["O", 0.8744, 0.7296, 0.9234], ["O", 0.0798, 0.3212, 0.5931], ["O", 0.2813, 0.7151, 0.4592], ["O", 0.6037, 0.7504, 0.0144], ["O", 0.243, 0.0229, 0.146], ["O", 0.7984, 0.509, 0.7982], ["O", 0.2837, 0.8859, 0.6575], ["Al", 0.9003, 0.0484, 0.0568], ["Al", 0.2099, 0.2897, 0.5255], ["O", 0.2847, 0.6663, 0.8792], ["O", 0.7553, 0.564, 0.0372], ["Ho", 0.0605, 0.3643, 0.1164], ["O", 0.2069, 0.4099, 0.4203], ["Al", 0.622, 0.274, 0.9576], ["O", 0.8867, 0.2795, 0.4531], ["Al", 0.877, 0.5541, 0.9315], ["Al", 0.5611, 0.4226, 0.4127], ["Ho", 0.9443, 0.17, 0.6025], ["Al", 0.1466, 0.7563, 0.416], ["O", 0.3597, 0.291, 0.5469], ["O", 0.5431, 0.9073, 0.1957], ["O", 0.4221, 0.1376, 0.3009], ["O", 0.6418, 0.6442, 0.7173], ["Al", 0.0017, 0.5996, 0.2249], ["O", 0.1693, 0.0193, 0.9258], ["O", 0.9112, 0.4115, 0.0066], ["Ho", 0.5941, 0.9459, 0.9946], ["Ho", 0.2828, 0.6334, 0.0707], ["O", 0.8057, 0.8601, 0.3277]]}, "run_times": ["r²SCAN and HSE06 on the channel in our DFT code, 2 runs (3 to 12 atoms): 10 to 58 s each on 16 vCPUs (AMD EPYC).", "melt, quench and vibrations of the glass with PET-MAD, 6 runs (110 atoms): 1,949 to 2,790 s each on 4 vCPUs (AMD EPYC).", "r²SCAN relaxation of the glass in our DFT code, 6 runs (110 atoms): 90 to 721 s each on 16 vCPUs (AMD EPYC, Intel Xeon).", "levels of the glass in our DFT code, once with HSE06 and twice with dielectric-dependent PBE0, 6 runs (110 atoms): 188 to 344 s each on 16 vCPUs (AMD EPYC).", "melt and quench of the film with PET-MAD, 16 runs (142 atoms): 1,710 to 2,737 s each on 4 vCPUs (AMD EPYC).", "relaxation of the sheet on the film with PET-MAD and D3, 16 runs (178 atoms): 414 to 959 s each on 4 vCPUs (AMD EPYC).", "r²SCAN+rVV10 relaxation of the stack in our DFT code, 16 runs (178 atoms): 90 to 227 s each on 16 vCPUs (AMD EPYC, Intel Xeon)."]}